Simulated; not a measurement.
{"formula": "Co3Ga", "space_group": "P6_3/mmc", "property": "magnetocrystalline anisotropy and orbital moments", "method": {"name": "r²SCAN with spin–orbit coupling, in the projected form, by second variation, summed by tetrahedra, without the spins' canting", "program": "dft", "known_error": "On 20 ferromagnetic metals in our tests, given their measured structures and orders, it had the measured easy direction for 16 and the anisotropy constant within a factor of two for 10, but another order can reverse its sign. r²SCAN has no unique form for spins that can tilt. On 60 random magnets with small cells, in the DFT code but with smearing, older PAW data and coarser k-meshes, the spin–orbit part in its multicollinear form, which we trust less, differed from the projected form's by a median of 21%, and had the other sign for 6."}, "notes": ["The anisotropy field is 2K/M, the magnetic hardness is √(K/μ₀M²), and the bound on the energy product is for a coercivity as large as that field.", "The anisotropy is for 0 K, and includes the dipolar energy. We haven't tested the orbital moments against measurements.", "The remaining notes are on the crystal's structure and ground state.", "r²SCAN puts the magnetic metals Cr, Fe and Co too low in energy beside many of their compounds, so one that has been made can seem unstable, most of all where that element is among its competing phases.", "r²SCAN can give a metal moments that are too large, or that the real one lacks, and can choose the wrong order."], "caution": "The crystal's structure or ground state is in some doubt; see the notes after the results.", "values": {"anisotropy_constant_MJ_per_m3": 3.04, "anisotropy_energy_meV_per_magnetic_atom": 0.29, "easy_axis": "c", "direction_is_clear_of_the_k_point_error": true, "anisotropy_field_T": 6.1, "magnetic_hardness_parameter": 1.56, "bound_on_the_energy_product_kJ_per_m3": 313, "spin_magnetisation_T": 1.25, "orbital_moments_μB": {"spins along c": {"Co": 0.091, "Ga": -0.002}, "spins along a": {"Co": 0.081, "Ga": -0.001}}}, "structure": {"cell": {"a": 5.035, "c": 4.147}, "sites": [["Co", "6h", 0.8343, 0.6686, 0.25], ["Ga", "2c", "1/3", "2/3", 0.25]], "relaxed_in": "r²SCAN", "starting_structure": "a calculated one from the Materials Project"}, "ground_state": {"method": "r²SCAN", "program": "dft", "energy_above_hull_meV_per_atom": 82, "magnetic_order": "ferromagnetic"}, "notes_on_the_results": {"notes": ["Spin–orbit coupling is added to the collinear state by second variation. In r²SCAN the spin moments within atomic spheres are Co 1.75, Ga −0.08 μB.", "The easy axis is c. Spins at right angles to it, along a, cost 0.288 meV per magnetic atom more, so K = 3.04 MJ/m³, to within about 0.23 from the k-points and how they are summed.", "In meV per magnetic atom, the energy along a less that along c is made of +0.243 from spin–orbit coupling in second variation with smearing, +0.045 from removing the smearing and +0.001 from the dipolar fields between the atoms (without a sample's shape). Half the change in each element's spin–orbit energy is Co +0.239, Ga +0.002. That splits what two elements cause together equally between them, and would add up to the first part if second order were exact.", "Orbital moments are means over a site's atoms, projected on orthogonalised (Löwdin) atomic orbitals, in second variation, and positive where parallel to the atom's spin.", "The dipolar part is summed over the spin density of the run without spin–orbit coupling. It leaves out each atom's field on itself, taking an atom to be all the points that lie nearest to it.", "In its projected form, r²SCAN sees the spin density only along the direction that is being tested, so a tilt of the spins away from that direction has no exchange field. Symmetry lets the spins cant when they lie along some of these directions. The projected form leaves out the energy of that canting, which can exceed the whole anisotropy, and reverse its sign.", "By the DFT code's own check, the state without spin–orbit coupling may be unstable. No lower one was sought, and it could have another anisotropy.", "The finest k-mesh has 15,552 points. The directions' energies are summed on it by tetrahedra, which have no smearing but converge more slowly with the k-mesh. The density, the spin and orbital moments and the elements' shares have a Gaussian smearing of 0.1 eV. The PAW data and the cutoff, of 561 eV, are the defaults of the DFT code.", "The remaining notes are on the crystal's structure and ground state.", "The search of magnetic orders also led to another form, with space group Cmcm and 11.41 Å³ per atom, which is 3 meV per atom lower.", "Another structure of this formula, one built by analogy with a form of Fe₃Ga, in space group Fm-3m, lies 71 meV per atom below the crystal."]}, "run_times": {"this_property": ["r²SCAN single point (8 atoms, 576 k-points, spin-polarised): 46 s on 4 vCPUs (Intel Xeon).", "NumPy and SciPy, dipolar sum over the spin density: 9 s on 4 vCPUs (Intel Xeon).", "r²SCAN single point with force-theorem magnetic anisotropy, continued from the converged state, 2 runs (8 atoms, 576 k-points, spin-polarised): 6.8 min (4,608-point k-mesh for the non-self-consistent bands) and 12 min (15,552-point k-mesh for the non-self-consistent bands) on 4 vCPUs (Intel Xeon).", "Together these used 80 vCPU-minutes."]}}